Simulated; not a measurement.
{"formula": "PSe2", "space_group": "C2/m", "property": "band gap under pressure", "method": {"name": "r²SCAN+rVV10, from cells of slightly less and more volume with the shape and atoms relaxed, at 0 K", "program": "dft", "known_error": "In our tests of r²SCAN on nine mostly stiff crystals without moments, the gap's dE/d ln V was on average 1.0 eV from the measured one and its dE/dP 7 meV per GPa, though a soft crystal's error per GPa can be many times that."}, "notes": ["Its molecules, chains or layers are only weakly bound to one another, so the modulus, and any slope per GPa, is rough."], "caution": "Some of these results are doubtful; see the notes after them.", "values": {"gap_slope_with_pressure_meV_per_GPa": -11.6, "gap_slope_with_log_volume_eV": 0.22, "least_direct_gap_slope_with_log_volume_eV": 4.21, "hydrostatic_bulk_modulus_GPa": 18.7}, "structure": {"cell": {"a": 15.196, "b": 3.729, "c": 11.907, "beta": 123.01}, "sites": [["P", "4i", 0.1346, 0, 0.4491], ["P", "4i", 0.178, 0, 0.0494], ["Se", "4i", 0.1757, 0, 0.8572], ["Se", "4i", 0.2959, 0, 0.6433], ["Se", "4i", 0.4072, 0, 0.4336], ["Se", "4i", 0.467, 0, 0.0702]], "relaxed_in": "r²SCAN+rVV10", "starting_structure": "a guess, made by putting other elements into another crystal's structure, and relaxing or resizing it with learned potentials"}, "ground_state": {"method": "r²SCAN+rVV10", "program": "dft", "energy_above_hull_meV_per_atom": 117, "band_gap_eV": 0.54, "magnetic_order": "none"}, "notes_on_the_results": {"notes": ["With 2% less and more volume (steps of 0.02 in ln V), and the shape and atoms relaxed, the pressure changes by +0.43 and −0.32 GPa, which is a bulk modulus of 18.7 GPa. Each 1% of volume changes a by −0.12%, b by 0.13% and c by 0.35%, and the angles too.", "The r²SCAN+rVV10 gap changes by −8 meV when squeezed and by +1 meV when stretched, so dE/d ln V is 0.22 eV and dE/dP is −11.6 meV per GPa. The two sides differ, so that slope is rough.", "The least direct gap changes by −84 meV when squeezed and by +85 meV when stretched, so its dE/d ln V is 4.21 eV and its dE/dP is −225.8 meV per GPa.", "A small strain leads to a lower energy, so the structure may be unstable, and these results are for it with its symmetry kept.", "A slope of under 1 eV in the volume is within the method's error, so even its sign is unsure.", "The remaining notes are on the crystal's structure and ground state.", "At its size, the gap in r²SCAN+rVV10 is typically 20 to 40% too narrow, by our tests, and can be under half the real one."]}, "run_times": {"this_property": ["r²SCAN+rVV10 relaxation in a fixed cell, 9 runs (12 atoms, 144 k-points): from 10 s (3 steps) to 24 s (5 steps) on 16 vCPUs (AMD EPYC), summing to 2.4 min.", "r²SCAN+rVV10 single point with band energies, 3 runs (12 atoms, 80 k-points, bands at 64 k-points): 8 to 10 s each on 16 vCPUs (AMD EPYC), summing to 28 s.", "Together these used 46 vCPU-minutes."]}}